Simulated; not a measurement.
{"formula": "Cd(HF)(AsF6)2", "space_group": "P2_1/c", "property": "point defect", "of": {"defect": "Si on As's site", "site": ["As", "4e", 0.0036, 0.6252, 0.2986]}, "method": {"name": "r²SCAN supercell at one k-point, searched from several starting structures in PBEsol, corrected for its size, and set against HSE06's band edges", "program": "VASP 6.6.1, with our DFT code for the band edges and the permittivity, and pydefect 0.10.1 for the correction", "known_error": "Twenty-four acceptors' levels were 0.26 eV from measured ones on average, and mostly too deep; formation energies were 0.5 eV off for Schottky and Frenkel pairs, nearly all in halides, and a like calculation of neutral oxygen vacancies was 0.8 eV off."}, "notes": ["This Si has no valence electron left to give once the defect's charge is −1, so at +1 the further holes are on the host's atoms. Only the nearest neighbours are listed, so longer bonds may be left out.", "The remaining notes are on the crystal's structure and ground state.", "The gap of a halide in r²SCAN is typically 25 to 35% too narrow, by our tests."], "caution": "Some of these results are doubtful; see the notes after them.", "values": {"stable_charges": null, "transition_levels": null, "formation_energy_with_fermi_level_at_valence_band_top_eV": null, "formation_energy_with_fermi_level_in_mid_gap_eV": null}, "structure": {"cell": {"a": 9.411, "b": 9.345, "c": 10.562, "beta": 104.02}, "sites": [["Cd", "4e", 0.2571, 0.1718, 0.0111], ["As", "4e", 0.0036, 0.6252, 0.2986], ["As", "4e", 0.4919, 0.6667, 0.6766], ["H", "4e", 0.1876, 0.036, 0.5941], ["F", "4e", 0.0476, 0.2249, 0.0756], ["F", "4e", 0.0487, 0.5252, 0.176], ["F", "4e", 0.1054, 0.2588, 0.8166], ["F", "4e", 0.1063, 0.5118, 0.4203], ["F", "4e", 0.1485, 0.0214, 0.2054], ["F", "4e", 0.1502, 0.7341, 0.3126], ["F", "4e", 0.2402, 0.0773, 0.5381], ["F", "4e", 0.3452, 0.723, 0.1569], ["F", "4e", 0.3497, 0.0654, 0.8178], ["F", "4e", 0.3896, 0.5407, 0.5676], ["F", "4e", 0.3954, 0.2069, 0.2201], ["F", "4e", 0.4582, 0.5799, 0.807], ["F", "4e", 0.4621, 0.253, 0.9587]], "relaxed_in": "r²SCAN", "starting_structure": "a measured one from the Crystallography Open Database"}, "ground_state": {"method": "r²SCAN", "program": "our DFT code", "energy_above_hull_meV_per_atom": 0, "magnetic_order": "none"}, "notes_on_the_results": {"notes": ["Charges from +3 to −1 were calculated, in a supercell of 68 atoms whose images lie 9.3 Å apart. There, at one mean-value k-point, away from Γ, VASP relaxed 20 defect structures with PBEsol, and then, with r²SCAN, the best at each charge that the defect held. A relaxation stops, often at its first step in the second functional, once it is predicted to gain under 4 meV more in the first or 8 meV in the second, and that gain is counted. One that runs out of steps may have up to 50 meV left. The size correction (after Kumagai and Oba) uses a static permittivity taken as 4.4 to 8.2 by axis. In our DFT code's perturbation theory with r²SCAN a polar vibration is too near zero in frequency to fix the permittivity, and that vibration is taken as real and very soft. Of two sites it is on the one that is lowest at a charge of −1, by 0.38 eV in PBEsol. Its other charges were started only there, and on another site its levels may differ.", "The band edges are HSE06's, by our DFT code, 7.0 eV apart. Aligned by the mean electrostatic potential, HSE06's valence-band top lies 1.16 eV below r²SCAN's, and its conduction-band bottom 0.47 eV above r²SCAN's, whose gap is 5.35 eV with the supercell's settings. Unless it is said below, a deep level stays put while those edges move, so its depth changes by that edge's shift.", "The defect's levels aren't settled, since at a charge of 0 a run didn't finish or didn't settle, and at a charge of +3 and +2 the whole cell rearranged. Started from the same rearrangement, the perfect supercell gains nothing that matters in PBEsol, so the rearrangement is the defect's own, and reaches too far for this cell.", "The study goes on without counting those runs of the defect, so none of the numbers below is settled. That leaves no calculated state at a charge of +2, though one there may be stable. It may lie far lower, so any formation energy below may be far too high, and any charge beyond those that were calculated is a guess. As the Fermi level rises through the gap, the defect's charge goes from +1 to 0, then −1. (+1/0) lies 1.70 eV above the valence-band top and 5.29 eV below the conduction-band bottom. (0/−1) lies 2.03 eV above the valence-band top and 4.96 eV below the conduction-band bottom. A missing state could only deepen the acceptor level.", "At a charge of −1, it has 6 F at 1.62 to 1.74 Å, where As had 6 F at 1.69 to 1.78 Å. At a charge of 0, with one unpaired electron and 52% of the atoms' spin on two F, it has 6 F at 1.66 to 1.72 Å, where As had 6 F at 1.69 to 1.78 Å. At a charge of +1, it has 4 F at 1.56 to 1.59 Å, where As had 6 F at 1.69 to 1.78 Å (of which 2 F are now 3.16 Å away), and lies 0.7 Å off the site, and 2 F atoms have moved 1.5 Å off their sites, and two F have formed a bond of 1.42 Å.", "Formation energy, not settled: 0.67 eV with the Fermi level in mid-gap (0.44 eV at the valence-band top and −2.82 eV at the conduction-band bottom), under the conditions of growth that favour the defect most, with chemical potentials, counted from the elements at 0 K, of −12.54 eV for Si and −8.19 eV for As, in equilibrium with F₂ gas at 1000 K and 1 bar, solid HF from our own calculations, solid SiF₄ from the Materials Project and solid CdSiF₆ (structure by analogy). Where the energy is below zero, the defect would form until it had moved the Fermi level.", "At a charge of 0 the defect can capture an electron from the conduction-band bottom, which frees 4.96 eV. Its luminescence isn't settled, since its levels aren't, so these numbers are only for information. The atoms then move, by 2.7 amu^½ Å in mass-weighted distance, and give 0.88 eV to phonons, so the emission peaks at 4.08 eV. Of that relaxation, 0.55 eV is the correction for the cell's size, mostly for the ions' polarisation beyond it. The motion and its forces are only those within the cell. By the forces that set off that motion, the phonons' mean energy is 82 meV, and so the Huang–Rhys factor is 11. That makes the band 0.63 eV wide at half its height in the cold, and 0.66 eV at 300 K. The two states' parabolas cross 4.8 eV up, which is the classical barrier to capture without light. Any error in HSE06's gap passes into these energies.", "At a charge of +3, +2, +1 and 0 at least one starting structure didn't settle, or rearranged the whole cell, and is left out.", "These further numbers aren't settled. A state at a charge of +2 isn't counted, since the whole cell rearranged. If it is counted, then by r²SCAN's own states, at +3, +2, +1, 0 and −1, the uncounted state at a charge of +2 misses being stable by 0.39 eV. A carrier in a wide orbital is counted from its band edge there, and moves with it from r²SCAN to HSE06. The energy of so spread a hole depends on the cell. At its one k-point, the perfect crystal's highest filled level lies 0.00 eV below the valence-band top."]}, "run_times": {"this_property": ["Our DFT code, r²SCAN single point (68 atoms, 12 k-points): 10 s on 16 vCPUs (AMD EPYC).", "Our DFT code, HSE06 single point with band energies (68 atoms, 6 k-points, bands at 1 k-point): 4.4 min on 32 vCPUs (Intel Xeon).", "Our DFT code, r²SCAN single point with band energies (68 atoms, 3×3×3 k-mesh, bands at 4 k-points): 13 s on 16 vCPUs (AMD EPYC).", "Our DFT code, r²SCAN DFPT Γ-point phonons, permittivity and Born charges with their ground state (68 atoms, 12 k-points, further k-points of its own for the field's response): 5.4 min on 16 vCPUs (AMD EPYC).", "pydefect, finite-size charge corrections, 24 runs: 2 to 5 s each on 4 vCPUs, summing to 88 s.", "Its runs, timed or not, include those on the perfect crystal, and any on an element, but not those behind its hull of competing phases."]}}